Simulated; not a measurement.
{"formula": "SrHfS3", "space_group": "Pnma", "property": "relaxed structure and formation energy", "method": {"name": "r²SCAN", "program": "dft", "known_error": "On compounds other than oxides and halides in our tests, it missed measured formation enthalpies by 0.06 eV per atom and volumes by 1.6% on average. Its competing phases and elements may have used any of our builds. Put on one zero, their energies agreed within 0.13 meV per atom in nine of ten, but about one magnetic run in fifty ended in another state."}, "notes": ["A learned potential took the relaxation's first steps, and DFT finished it. No distortion of lower symmetry was looked for, except any that an order of spins or orbitals brings, so the crystal may be unstable against one.", "The values with spin–orbit coupling rest on a further run, with no atom moved. All the others leave it out.", "The hull is built from a list of measured and predicted phases of these elements, in the same method. Most of those were relaxed by a learned potential and then loosely by DFT, which in a few left the potential's cell as it was.", "In our tests the cohesive energies of 22 transition metals missed by 0.4 eV per atom on average, and a compound carries its elements' errors in proportion.", "A label such as S1 counts that element's sites, in the structure's order.", "A crystal with this formula and space group has been made, but this one began from another, predicted structure, and needn't have the same arrangement of atoms."], "structure": {"cell": {"a": 8.609, "b": 3.805, "c": 13.92}, "sites": [["Sr", "4c", 0.0616, 0.25, 0.1795], ["Hf", "4c", 0.3287, 0.25, 0.944], ["S", "4c", 0.2104, 0.25, 0.7853], ["S", "4c", 0.3354, 0.25, 0.5134], ["S", "4c", 0.4855, 0.25, 0.1048]], "relaxed_in": "r²SCAN", "before_relaxation": {"source": "a calculated one from the Open Quantum Materials Database", "space_group": "Pnma", "cell": {"a": 8.604, "b": 3.802, "c": 13.939}, "sites": [["Sr", "4c", 0.0603, 0.25, 0.1795], ["Hf", "4c", 0.329, 0.25, 0.9441], ["S", "4c", 0.211, 0.25, 0.7847], ["S", "4c", 0.3359, 0.25, 0.5135], ["S", "4c", 0.4849, 0.25, 0.105]]}}, "values": {"formation_energy_eV_per_atom": -2.097, "energy_above_hull_meV_per_atom": 0, "cohesive_energy_eV_per_atom": 5.5, "band_gap_eV": 1.02, "gap_is_direct": true, "least_direct_gap_eV": 1.02, "density_g_per_cm3": 5.28, "volume_Å3_per_atom": 22.8, "magnetic_order": "none", "formation_energy_with_spin_orbit_eV_per_atom": -2.096, "band_gap_with_spin_orbit_eV": 1.02, "least_direct_gap_with_spin_orbit_eV": 1.02, "dimensions_of_bonding": 3, "is_polar": false, "nearest_neighbours_Å": {"Hf–S": 2.43, "Sr–S": 3.06}, "neighbours": {"Sr": "9 S (8 at 3.06 to 3.32 and 1 at 3.79 Å) and 2 Sr at 3.81 Å", "Hf": "6 S at 2.43 to 2.61 Å [HfS₆ octahedron, angles 84 to 96°]", "S1": "1 Hf at 2.43 Å and 4 Sr (2 at 3.06 and 2 at 3.11 Å)", "S2": "2 Hf at 2.56 Å (96° apart) and 3 Sr (2 at 3.12 and 1 at 3.32 Å)", "S3": "3 Hf (2 at 2.58 and 1 at 2.61 Å) and 2 Sr at 3.07 and 3.79 Å"}, "shortest_distances_of_other_pairs_Å": {"Hf–Hf": 3.81}, "lowest_mixture_of_other_formulas": [{"formula": "Sr2Hf3S8", "space_group": "C2/m", "share_of_atoms": 0.867, "formation_energy_eV_per_atom": -2.017, "structure_is_from": "Alexandria"}, {"formula": "SrS", "space_group": "Fm-3m", "share_of_atoms": 0.133, "formation_energy_eV_per_atom": -2.464, "structure_is_from": "the Materials Project"}], "energy_above_that_mixture_meV_per_atom": -21}, "notes_on_the_results": {"notes": ["Through its 9 S, Sr shares faces with 4 Sr and 1 Hf, edges with 2 Sr and 4 Hf, and corners with 4 Sr and 5 Hf. Through its 6 S, Hf shares a face with 1 Sr, edges with 4 Sr and 4 Hf, and corners with 5 Sr.", "The formation energy is relative to fcc Sr (ferromagnetic in r²SCAN, unlike the real metal; the moments lower that metal by about 8 meV per Sr atom), hcp Hf and orthorhombic S₈.", "Another structure of this formula, one from the Materials Project in space group Pnma too but with its atoms arranged differently, lies 7 meV per atom above the crystal.", "The relaxed crystal is itself among the listed phases, one from OQMD.", "No moments survive from a start with parallel spins.", "The band gap is direct, at Γ.", "At its size, the gap in r²SCAN is typically 20 to 40% too narrow, by our tests, and can be under half the real one."]}, "run_times": {"relaxation_and_ground_state": ["The learned potential PET-MAD, first guess at the structure, which DFT may not use (20 atoms): 16 s on 4 vCPUs (Intel Xeon).", "r²SCAN single point, 3 runs (20 atoms): from 12 s (16 k-points) to 26 s (20 k-points, spin-polarised) on 4 vCPUs (AMD EPYC), summing to 60 s.", "r²SCAN relaxation (20 atoms, 20 k-points, 5 steps): 25 s on 4 vCPUs (AMD EPYC).", "r²SCAN single point with band energies (20 atoms, 20 k-points, bands at 92 k-points): 19 s on 16 vCPUs (AMD EPYC).", "r²SCAN single point with band energies (20 atoms, 20 k-points, bands at 7 k-points): 13 s on 4 vCPUs (AMD EPYC).", "r²SCAN+SOC single point with band energies (20 atoms, 16 k-points, bands at 12 k-points): 16 s on 16 vCPUs (AMD EPYC).", "Together these used 17 vCPU-minutes."]}}